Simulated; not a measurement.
{"material": "ZrVSi on 3C-SiC(001)", "family": "contacts to silicon carbide", "design": {"semiconductor": "3C-SiC", "face": "(001)", "contact": "ZrVSi"}, "name": "ZrVSi on 3C-SiC(001)", "semiconductor": "3C-SiC", "semiconductor_face": "(001)", "contact": "ZrVSi", "contact_structure": "relaxed from COD 9008332", "contact_space_group": "P4/nmm", "spin": "none, so any magnetic order is left out", "terminating_element": null, "segregated_element": null, "method": "Periodic cells of alternating semiconductor and contact, each with two interfaces and its own orientation of the contact, which takes the strain. The learned potential PET-MAD chose each cell's endings and arrangement. Our DFT code then relaxed all but the semiconductor's middle in r²SCAN (PAW, 480 eV). A barrier joins r²SCAN's Fermi level to the bulk's HSE06 band edges through the electrostatic potential in that middle, with spin–orbit coupling in the valence edge. It and the interface energy are means of the cell's two interfaces. The interface energy is against the bulk semiconductor and the strained contact, whose strain energy is the learned potential's, at the chemical potentials given, which are in the middle of any range that is left free, and against the pure element for any added atoms. That with no reservoir has each cell at the potentials that favour it least, of those that the two crystals allow. A relaxation has settled once its forces are under 0.12 eV/Å and the next step promises under 0.03 eV, or once they are under 0.35 eV/Å and two steps have gained under 0.03 eV.", "check_against_measurements": {"summary": "This method failed its comparison with measurements on such contacts. Against 8 published barriers of cleanly laid or reacted contacts on bare 6H-SiC, it was 0.39 eV off (root mean square), and 0.18 eV too high on average. Seven more, on oxygen-covered 3C-SiC, were 0.71 eV too low. Over all 15, the difference between two contacts was 0.51 eV off, which is worse than the 0.41 eV of predicting none, and had the right sign in only 12 of 23 pairs that differ by 0.2 eV or more. Most compounds, and interface energies, are unchecked. The calculated gaps are 0.11 to 0.14 eV under the measured ones in Hara's thesis (Kyoto University). So these values are this method's, and aren't known to be a real contact's.", "properties": {}}, "notes": ["with one cell, the barrier is that of the arrangement found, and another search could give a different one", "every interface is clean and at 0 K; the search lets the outer 3 to 4 Å of each crystal mix, which for a reactive metal can take up most or all of the contact, as that may be only 11 Å thick", "the search is short and can miss the lowest arrangement, and the barriers have no image lowering or band bending", "the k-mesh is shifted to leave out the zone's centre, so states at a band's very edge aren't sampled; a negative barrier means that the Fermi level lies in the band, and its size is rough", "VASP supplied the band edges' small steps from the k-mesh to the true extrema, and the spin–orbit shift"], "electron_barrier_eV": 0.56, "hole_barrier_eV": 1.66, "hse06_band_gap_eV": 2.22, "interface_energy_J_per_m2": 1.87, "interface_energy_with_no_reservoir_J_per_m2": 3.27, "values_are": "means over the cells", "cells_without_a_result": 0, "barrier_standard_error_eV": 0.27, "barrier_standard_error_is": "from the 0.27 eV by which such a contact's cells usually scatter", "chemical_potentials_against_the_elements_eV": {"Si": -0.36, "C": -0.36, "Zr": -1.04, "V": -1.04}, "cells": [{"contact_face": "(001)", "contact_strains_percent": [5.9, 5.9], "area_angstrom2": 75.8, "formula": "C72Si110V20Zr30", "electron_barrier_eV": 0.56, "hole_barrier_eV": 1.66, "interface_energy_J_per_m2": 1.87, "k_mesh": [4, 4, 1], "largest_force_eV_per_angstrom": 0.1, "relaxation_settled": true, "thickest_mixed_layer_angstrom": 0.0, "contact_atoms": 80, "contact_atoms_over_3.6_angstrom_from_the_semiconductors": 60, "structure_from_the_learned_potential": {"lattice_angstrom": [[6.157, 6.157, 0.0], [-6.157, 6.157, 0.0], [0.27, 0.889, 40.753]], "species": ["Zr", "Zr", "Zr", "Zr", "Zr", "Zr", "Zr", "Zr", "Zr", "Zr", "Si", "Si", "Si", "Si", "Si", "Si", "Si", "Si", "Si", "Si", "Si", "Si", "Si", "C", "C", "C", "C", "C", "C", "C", "C", "Si", "Si", "Si", "Si", "Si", "Si", "Si", "Si", "C", "C", "C", "C", "C", "C", "C", "C", "Si", "Si", "Si", "Si", "Si", "Si", "Si", "Si", "C", "C", "C", "C", "C", "C", "C", "C", "Si", "Si", "Si", "Si", "Si", "Si", "Si", "Si", "C", "C", "C", "C", "C", "C", "C", "C", "Si", "Si", "Si", "Si", "Si", "Si", "Si", "Si", "C", "C", "C", "C", "C", "C", "C", "C", "Si", "Si", "Si", "Si", "Si", "Si", "Si", "Si", "C", "C", "C", "C", "C", "C", "C", "C", "Si", "Si", "Si", "Si", "Si", "Si", "Si", "Si", "C", "C", "C", "C", "C", "C", "C", "C", "Si", "Si", "Si", "Si", "Si", "Si", "Si", "Si", "C", "C", "C", "C", "C", "C", "C", "C", "Si", "Si", "Si", "Si", "Si", "Si", "Si", "Si", "C", "C", "C", "C", "C", "C", "C", "C", "Si", "Si", "Si", "Si", "Si", "Si", "Si", "Si", "Si", "Si", "Si", "Si", "Si", "Zr", "Zr", "Zr", "Zr", "Zr", "Zr", "Zr", "Zr", "Zr", "Zr", "Si", "Si", "Si", "Si", "Si", "V", "V", "V", "V", "V", "V", "V", "V", "V", "V", "Si", "Si", "Si", "Si", "Si", "Zr", "Zr", "Zr", "Zr", "Zr", "Zr", "Zr", "Zr", "Zr", "Zr", "Si", "Si", "Si", "Si", "Si", "V", "V", "V", "V", "V", "V", "V", "V", "V", "V", "Si", "Si", "Si", "Si", "Si"], "cartesian_positions_angstrom": [[-1.526, 4.653, -15.079], [-5.235, 5.884, -15.074], [2.156, 3.447, -15.03], [-0.303, 8.344, -14.99], [3.39, 7.129, -14.986], [2.117, 9.604, -12.956], [-1.481, 10.828, -12.945], [0.878, 5.814, -12.925], [-2.812, 7.261, -12.85], [-0.254, 2.097, -12.831], [-1.664, 4.658, -12.462], [-5.125, 5.864, -12.42], [2.188, 3.542, -12.315], [3.346, 7.181, -12.195], [-0.268, 8.247, -12.189], [1.548, 7.671, -10.5], [-4.625, 7.702, -10.448], [-1.326, 1.536, -10.336], [1.098, 10.806, -10.328], [-1.755, 7.717, -10.336], [1.24, 4.595, -10.27], [-1.146, 4.628, -10.246], [-1.32, 10.779, -10.261], [1.531, 9.214, -9.363], [1.56, 6.186, -9.296], [-4.639, 6.166, -9.271], [-1.517, 6.183, -9.252], [-1.526, 3.069, -9.248], [1.531, 3.05, -9.236], [-1.586, 9.216, -9.22], [4.647, 6.193, -9.217], [3.069, 9.246, -8.224], [-3.09, 6.149, -8.197], [-0.013, 9.214, -8.19], [3.088, 6.18, -8.189], [0.017, 6.189, -8.164], [3.054, 3.084, -8.15], [0.007, 3.057, -8.133], [-6.144, 6.173, -8.133], [-3.086, 4.613, -7.109], [3.069, 7.717, -7.103], [0.01, 10.759, -7.092], [0.006, 4.629, -7.088], [3.07, 4.639, -7.086], [-3.085, 7.688, -7.081], [0.013, 7.705, -7.074], [0.003, 1.539, -7.038], [-1.544, 4.62, -6.002], [1.543, 10.769, -5.994], [-1.539, 10.775, -5.997], [-1.541, 7.696, -5.992], [1.546, 7.705, -5.987], [4.607, 7.703, -5.986], [1.541, 4.628, -5.985], [-4.611, 7.693, -5.973], [-1.543, 3.085, -4.902], [-1.541, 6.156, -4.906], [-4.617, 6.15, -4.898], [1.542, 3.084, -4.898], [1.54, 6.165, -4.899], [1.542, 9.238, -4.898], [-1.541, 9.236, -4.905], [4.615, 6.158, -4.904], [0.0, 0.0, -3.81], [0.0, 3.079, -3.81], [-3.079, 3.079, -3.81], [-3.079, 6.157, -3.81], [3.079, 3.079, -3.81], [3.079, 6.157, -3.81], [0.0, 6.157, -3.81], [0.0, 9.236, -3.81], [0.0, 1.539, -2.721], [0.0, 4.618, -2.721], [-3.079, 4.618, -2.721], [-3.079, 7.696, -2.721], [3.079, 4.618, -2.721], [3.079, 7.696, -2.721], [0.0, 7.696, -2.721], [0.0, 10.775, -2.721], [1.539, 10.775, -1.633], [1.539, 1.539, -1.633], [4.618, 7.696, -1.633], [-1.539, 4.618, -1.633], [-1.539, 7.696, -1.633], [4.618, 4.618, -1.633], [1.539, 4.618, -1.633], [1.539, 7.696, -1.633], [-4.618, 6.157, -0.544], [1.539, 3.079, -0.544], [-1.539, 3.079, -0.544], [-1.539, 6.157, -0.544], [-1.539, 9.236, -0.544], [4.618, 6.157, -0.544], [1.539, 6.157, -0.544], [1.539, 9.236, -0.544], [-3.079, 3.079, 0.544], [-3.079, 6.157, 0.544], [0.0, 0.0, 0.544], [0.0, 3.079, 0.544], [0.0, 6.157, 0.544], [0.0, 9.236, 0.544], [3.079, 3.079, 0.544], [3.079, 6.157, 0.544], [-3.079, 4.618, 1.633], [-3.079, 7.696, 1.633], [0.0, 1.539, 1.633], [0.0, 4.618, 1.633], [0.0, 7.696, 1.633], [0.0, 10.775, 1.633], [3.079, 4.618, 1.633], [3.079, 7.696, 1.633], [4.618, 7.696, 2.721], [-1.539, 4.618, 2.721], [-4.618, 4.618, 2.721], [1.539, 1.539, 2.721], [1.539, 4.618, 2.721], [1.539, 7.696, 2.721], [-1.539, 7.696, 2.721], [4.618, 4.618, 2.721], [-1.539, 3.079, 3.81], [-1.539, 6.157, 3.81], [-4.618, 6.157, 3.81], [1.539, 3.079, 3.81], [1.539, 6.157, 3.81], [1.539, 9.236, 3.81], [-1.539, 9.236, 3.81], [4.618, 6.157, 3.81], [0.006, 0.002, 4.903], [0.0, 3.072, 4.908], [-3.076, 3.074, 4.9], [-3.083, 6.161, 4.898], [3.076, 3.066, 4.895], [3.082, 6.16, 4.886], [-0.005, 6.155, 4.897], [0.002, 9.233, 4.904], [3.083, 4.616, 5.95], [-3.082, 4.627, 5.982], [3.093, 7.688, 5.99], [-0.018, 7.687, 5.994], [0.019, 10.782, 5.999], [-0.004, 4.62, 5.998], [-3.097, 7.686, 6.011], [0.009, 1.53, 6.017], [4.606, 4.627, 7.043], [1.567, 4.619, 7.046], [1.538, 7.668, 7.058], [-1.565, 4.63, 7.074], [-1.558, 7.702, 7.096], [-4.592, 4.603, 7.1], [-1.525, 1.527, 7.107], [1.532, 1.524, 7.135], [-1.571, 9.26, 8.125], [1.559, 9.186, 8.128], [1.574, 6.147, 8.144], [1.552, 3.086, 8.159], [-1.563, 3.097, 8.164], [4.616, 6.133, 8.181], [-1.559, 6.175, 8.202], [-4.591, 6.146, 8.277], [-0.004, 9.448, 9.171], [-0.006, 3.472, 9.158], [0.031, 5.856, 9.178], [3.057, 9.012, 9.244], [3.085, 3.288, 9.243], [-0.027, 11.864, 9.239], [3.08, 6.153, 9.358], [-3.041, 6.156, 9.411], [-3.625, 4.342, 11.099], [-2.559, 7.967, 11.101], [1.075, 6.802, 11.22], [4.914, 5.653, 11.327], [-0.031, 2.957, 11.372], [2.522, 4.365, 11.742], [3.517, 7.961, 11.758], [-1.201, 5.496, 11.833], [-0.048, 9.296, 11.849], [-4.982, 6.731, 11.862], [-2.506, 8.008, 13.895], [-3.722, 4.318, 13.898], [1.176, 6.775, 13.938], [4.898, 5.542, 13.983], [-0.029, 3.092, 13.989], [-1.274, 5.55, 14.616], [3.635, 8.008, 14.614], [2.436, 4.313, 14.61], [-4.957, 6.769, 14.628], [-0.04, 9.234, 14.631], [-3.113, 6.158, 16.341], [1.803, 8.624, 16.347], [0.577, 4.935, 16.341], [-0.665, 1.235, 16.344], [-1.89, 9.846, 16.346], [-0.661, 7.391, 16.342], [-1.906, 3.702, 16.339], [3.029, 6.16, 16.346], [1.825, 2.467, 16.341], [0.587, 11.077, 16.349], [-2.501, 8.003, 18.051], [-3.733, 4.313, 18.052], [1.189, 6.776, 18.05], [-0.04, 3.082, 18.038], [4.887, 5.542, 18.043], [-1.269, 5.543, 18.781], [3.656, 8.007, 18.776], [2.425, 4.312, 18.776], [-4.964, 6.777, 18.776], [-0.038, 9.239, 18.78], [-2.499, 8.011, 20.886], [-3.729, 4.319, 20.887], [1.193, 6.78, 20.885], [-0.037, 3.086, 20.881], [4.89, 5.549, 20.88], [-1.268, 5.548, 21.619], [3.654, 8.009, 21.606], [2.426, 4.319, 21.607], [-4.966, 6.779, 21.61], [-0.036, 9.242, 21.607], [-3.119, 6.171, 23.312], [1.808, 8.619, 23.316], [0.583, 4.928, 23.315], [-0.663, 1.239, 23.309], [-1.887, 9.86, 23.309], [-0.648, 7.412, 23.318], [-1.884, 3.682, 23.315], [3.04, 6.169, 23.314], [1.808, 2.477, 23.308], [0.57, 11.08, 23.308], [-2.499, 8.03, 25.043], [-3.737, 4.308, 25.029], [1.201, 6.781, 25.043], [-0.037, 3.071, 25.046], [4.884, 5.548, 25.026]]}, "structure_relaxed_in_r2scan": {"lattice_angstrom": [[6.157, 6.157, 0.0], [-6.157, 6.157, 0.0], [0.296, 0.91, 40.821]], "species": ["Zr", "Zr", "Zr", "Zr", "Zr", "Zr", "Zr", "Zr", "Zr", "Zr", "Si", "Si", "Si", "Si", "Si", "Si", "Si", "Si", "Si", "Si", "Si", "Si", "Si", "C", "C", "C", "C", "C", "C", "C", "C", "Si", "Si", "Si", "Si", "Si", "Si", "Si", "Si", "C", "C", "C", "C", "C", "C", "C", "C", "Si", "Si", "Si", "Si", "Si", "Si", "Si", "Si", "C", "C", "C", "C", "C", "C", "C", "C", "Si", "Si", "Si", "Si", "Si", "Si", "Si", "Si", "C", "C", "C", "C", "C", "C", "C", "C", "Si", "Si", "Si", "Si", "Si", "Si", "Si", "Si", "C", "C", "C", "C", "C", "C", "C", "C", "Si", "Si", "Si", "Si", "Si", "Si", "Si", "Si", "C", "C", "C", "C", "C", "C", "C", "C", "Si", "Si", "Si", "Si", "Si", "Si", "Si", "Si", "C", "C", "C", "C", "C", "C", "C", "C", "Si", "Si", "Si", "Si", "Si", "Si", "Si", "Si", "C", "C", "C", "C", "C", "C", "C", "C", "Si", "Si", "Si", "Si", "Si", "Si", "Si", "Si", "C", "C", "C", "C", "C", "C", "C", "C", "Si", "Si", "Si", "Si", "Si", "Si", "Si", "Si", "Si", "Si", "Si", "Si", "Si", "Zr", "Zr", "Zr", "Zr", "Zr", "Zr", "Zr", "Zr", "Zr", "Zr", "Si", "Si", "Si", "Si", "Si", "V", "V", "V", "V", "V", "V", "V", "V", "V", "V", "Si", "Si", "Si", "Si", "Si", "Zr", "Zr", "Zr", "Zr", "Zr", "Zr", "Zr", "Zr", "Zr", "Zr", "Si", "Si", "Si", "Si", "Si", "V", "V", "V", "V", "V", "V", "V", "V", "V", "V", "Si", "Si", "Si", "Si", "Si"], "cartesian_positions_angstrom": [[-1.555, 4.63, -15.092], [-5.246, 5.838, -15.052], [2.121, 3.431, -15.016], [-0.311, 8.311, -14.965], [3.363, 7.096, -14.968], [2.134, 9.554, -12.968], [-1.5, 10.795, -12.92], [0.818, 5.778, -12.926], [-2.817, 7.251, -12.842], [-0.268, 2.056, -12.827], [-1.697, 4.633, -12.45], [-5.126, 5.832, -12.401], [2.147, 3.49, -12.306], [3.349, 7.119, -12.184], [-0.281, 8.249, -12.178], [1.55, 7.657, -10.498], [-4.613, 7.698, -10.44], [-1.316, 1.552, -10.327], [1.065, 10.829, -10.28], [-1.778, 7.702, -10.324], [1.254, 4.58, -10.269], [-1.172, 4.633, -10.247], [-1.325, 10.788, -10.259], [1.548, 9.205, -9.37], [1.565, 6.177, -9.297], [-4.633, 6.184, -9.251], [-1.522, 6.18, -9.243], [-1.517, 3.074, -9.24], [1.532, 3.039, -9.228], [-1.58, 9.212, -9.217], [4.65, 6.208, -9.209], [3.075, 9.247, -8.219], [-3.088, 6.151, -8.184], [-0.013, 9.208, -8.196], [3.098, 6.185, -8.187], [0.017, 6.188, -8.162], [3.061, 3.083, -8.148], [0.01, 3.055, -8.123], [-6.146, 6.18, -8.127], [-3.088, 4.613, -7.102], [3.072, 7.719, -7.096], [0.011, 10.758, -7.096], [0.01, 4.629, -7.083], [3.074, 4.638, -7.087], [-3.085, 7.69, -7.074], [0.018, 7.703, -7.069], [0.006, 1.541, -7.029], [-1.542, 4.62, -6.002], [1.54, 10.769, -5.995], [-1.537, 10.774, -6.001], [-1.541, 7.697, -5.993], [1.549, 7.705, -5.986], [4.609, 7.704, -5.984], [1.545, 4.628, -5.986], [-4.609, 7.696, -5.969], [-1.542, 3.086, -4.9], [-1.54, 6.156, -4.905], [-4.617, 6.15, -4.896], [1.544, 3.086, -4.894], [1.542, 6.164, -4.897], [1.542, 9.238, -4.896], [-1.54, 9.238, -4.904], [4.615, 6.156, -4.904], [0.0, 0.0, -3.81], [0.0, 3.079, -3.81], [-3.079, 3.079, -3.81], [-3.079, 6.157, -3.81], [3.079, 3.079, -3.81], [3.079, 6.157, -3.81], [0.0, 6.157, -3.81], [0.0, 9.236, -3.81], [0.0, 1.539, -2.721], [0.0, 4.618, -2.721], [-3.079, 4.618, -2.721], [-3.079, 7.696, -2.721], [3.079, 4.618, -2.721], [3.079, 7.696, -2.721], [0.0, 7.696, -2.721], [0.0, 10.775, -2.721], [1.539, 10.775, -1.633], [1.539, 1.539, -1.633], [4.618, 7.696, -1.633], [-1.539, 4.618, -1.633], [-1.539, 7.696, -1.633], [4.618, 4.618, -1.633], [1.539, 4.618, -1.633], [1.539, 7.696, -1.633], [-4.618, 6.157, -0.544], [1.539, 3.079, -0.544], [-1.539, 3.079, -0.544], [-1.539, 6.157, -0.544], [-1.539, 9.236, -0.544], [4.618, 6.157, -0.544], [1.539, 6.157, -0.544], [1.539, 9.236, -0.544], [-3.079, 3.079, 0.544], [-3.079, 6.157, 0.544], [0.0, 0.0, 0.544], [0.0, 3.079, 0.544], [0.0, 6.157, 0.544], [0.0, 9.236, 0.544], [3.079, 3.079, 0.544], [3.079, 6.157, 0.544], [-3.079, 4.618, 1.633], [-3.079, 7.696, 1.633], [0.0, 1.539, 1.633], [0.0, 4.618, 1.633], [0.0, 7.696, 1.633], [0.0, 10.775, 1.633], [3.079, 4.618, 1.633], [3.079, 7.696, 1.633], [4.618, 7.696, 2.721], [-1.539, 4.618, 2.721], [-4.618, 4.618, 2.721], [1.539, 1.539, 2.721], [1.539, 4.618, 2.721], [1.539, 7.696, 2.721], [-1.539, 7.696, 2.721], [4.618, 4.618, 2.721], [-1.539, 3.079, 3.81], [-1.539, 6.157, 3.81], [-4.618, 6.157, 3.81], [1.539, 3.079, 3.81], [1.539, 6.157, 3.81], [1.539, 9.236, 3.81], [-1.539, 9.236, 3.81], [4.618, 6.157, 3.81], [0.005, 0.0, 4.903], [-0.0, 3.076, 4.907], [-3.078, 3.078, 4.9], [-3.084, 6.166, 4.896], [3.075, 3.069, 4.893], [3.08, 6.164, 4.882], [-0.006, 6.161, 4.896], [0.002, 9.237, 4.906], [3.078, 4.621, 5.938], [-3.083, 4.636, 5.976], [3.087, 7.691, 5.98], [-0.017, 7.692, 5.992], [0.017, 10.785, 6.001], [-0.009, 4.627, 5.991], [-3.1, 7.689, 6.003], [0.005, 1.531, 6.007], [4.597, 4.628, 7.033], [1.564, 4.626, 7.029], [1.537, 7.679, 7.052], [-1.568, 4.633, 7.067], [-1.565, 7.714, 7.09], [-4.59, 4.604, 7.1], [-1.532, 1.529, 7.09], [1.528, 1.534, 7.123], [-1.59, 9.266, 8.111], [1.563, 9.194, 8.119], [1.58, 6.151, 8.13], [1.543, 3.099, 8.143], [-1.562, 3.095, 8.147], [4.593, 6.14, 8.155], [-1.557, 6.182, 8.199], [-4.586, 6.164, 8.274], [-0.013, 9.447, 9.157], [-0.015, 3.447, 9.147], [0.04, 5.872, 9.169], [3.073, 8.998, 9.225], [3.066, 3.302, 9.228], [-0.053, 11.839, 9.186], [3.078, 6.165, 9.342], [-3.036, 6.17, 9.399], [-3.637, 4.342, 11.075], [-2.502, 7.975, 11.081], [1.119, 6.778, 11.199], [4.936, 5.66, 11.299], [-0.022, 2.931, 11.349], [2.554, 4.36, 11.721], [3.518, 7.966, 11.738], [-1.17, 5.447, 11.815], [-0.026, 9.292, 11.813], [-4.942, 6.764, 11.856], [-2.49, 7.998, 13.858], [-3.704, 4.323, 13.853], [1.176, 6.753, 13.906], [4.925, 5.545, 13.945], [-0.023, 3.079, 13.984], [-1.272, 5.546, 14.607], [3.646, 8.013, 14.619], [2.448, 4.302, 14.617], [-4.936, 6.767, 14.636], [-0.02, 9.218, 14.647], [-3.102, 6.147, 16.33], [1.816, 8.617, 16.345], [0.575, 4.938, 16.328], [-0.653, 1.219, 16.332], [-1.874, 9.833, 16.336], [-0.646, 7.378, 16.34], [-1.906, 3.712, 16.327], [3.035, 6.153, 16.332], [1.838, 2.464, 16.332], [0.592, 11.067, 16.345], [-2.495, 7.996, 18.05], [-3.728, 4.31, 18.056], [1.199, 6.771, 18.052], [-0.037, 3.078, 18.029], [4.89, 5.536, 18.042], [-1.263, 5.537, 18.829], [3.663, 8.001, 18.819], [2.428, 4.305, 18.818], [-4.966, 6.774, 18.818], [-0.036, 9.234, 18.824], [-2.496, 8.004, 20.881], [-3.726, 4.314, 20.886], [1.191, 6.772, 20.88], [-0.041, 3.081, 20.874], [4.891, 5.541, 20.873], [-1.266, 5.545, 21.674], [3.655, 8.001, 21.652], [2.426, 4.309, 21.647], [-4.964, 6.779, 21.653], [-0.033, 9.238, 21.651], [-3.126, 6.168, 23.371], [1.809, 8.615, 23.374], [0.595, 4.934, 23.374], [-0.661, 1.23, 23.367], [-1.886, 9.855, 23.359], [-0.634, 7.414, 23.376], [-1.876, 3.669, 23.371], [3.038, 6.152, 23.363], [1.808, 2.474, 23.37], [0.569, 11.081, 23.357], [-2.484, 8.027, 25.087], [-3.729, 4.294, 25.069], [1.206, 6.786, 25.096], [-0.038, 3.066, 25.091], [4.88, 5.535, 25.059]]}}], "notes_on_the_results": {"notes": ["the search could add or remove atoms at the chemical potentials given, as if from a reservoir, and the interface energy includes what that gained; had the two crystals been their only source, with pure elements left over, the same cells would give 3.27 J/m², or less if those elements reacted in turn"]}, "run_times": ["structure search with the learned potential PET-MAD, 3 runs (135 to 232 atoms): 615 to 960 s each on 16 vCPUs (AMD EPYC).", "r²SCAN relaxation in our DFT code (232 atoms): 223 s on 16 vCPUs (AMD EPYC).", "r²SCAN single point in our DFT code (232 atoms): 2,000 s on 16 vCPUs (AMD EPYC)."]}